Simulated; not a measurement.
{"formula": "Ag2PO3F", "space_group": "C2/c", "property": "point defect", "of": {"defect": "Ag vacancy", "site": ["Ag", "4a", 0, 0, 0]}, "method": {"name": "HSE06 supercell at one k-point, with the atoms held where r²SCAN left them after a search in PBEsol, and corrected for its size", "program": "VASP 6.6.1, with our DFT code for the band gap and the permittivities, and pydefect 0.10.1 for the correction", "known_error": "This sort of defect wasn't checked systematically, but donors' levels deeper than 0.1 eV were 0.3 eV from measured ones on average, and anion vacancies' 0.5 eV; it binds localised holes less deeply than our study in r²SCAN, by up to 2 eV in the widest gaps."}, "notes": ["The remaining notes are on the crystal's structure and ground state.", "r²SCAN puts Cu's and Ag's filled d levels too high, so such a compound's gap is typically 0.8 to 1.5 eV too narrow, and can close."], "caution": "Some of these results are doubtful; see the notes after them.", "structure": {"cell": {"a": 9.35, "b": 5.446, "c": 14.825, "beta": 84.83}, "sites": [["Ag", "4a", 0, 0, 0], ["Ag", "4e", 0, 0.0336, 0.25], ["Ag", "8f", 0.1255, 0.4466, 0.6768], ["P", "8f", 0.1947, 0.4506, 0.883], ["O", "8f", 0.0802, 0.2547, 0.8751], ["O", "8f", 0.1539, 0.1491, 0.1146], ["O", "8f", 0.1839, 0.3364, 0.3176], ["F", "8f", 0.1571, 0.4339, 0.4805]], "relaxed_in": "r²SCAN", "starting_structure": "a measured one from the Crystallography Open Database"}, "values": {"host_band_gap_eV": 2.67, "stable_charges": [0, -1], "further_charges_may_be_stable": true, "transition_levels": [{"charges": "0/-1", "above_valence_band_eV": 0.63, "below_conduction_band_eV": 2.04}]}, "ground_state": {"method": "r²SCAN", "program": "our DFT code", "energy_above_hull_meV_per_atom": 4, "magnetic_order": "none"}, "notes_on_the_results": {"notes": ["Charges from +1 to −1 were calculated, in a supercell of 112 atoms whose images lie 10.8 Å apart. There, at one mean-value k-point, away from Γ, VASP relaxed eleven defect structures with PBEsol, and then, with r²SCAN, the best at each charge that the defect held. A relaxation stops, often at its first step in the second functional, once it is predicted to gain under 4 meV more in the first or 8 meV in the second, and that gain is counted. One that runs out of steps may have up to 50 meV left. The size correction (after Kumagai and Oba) uses a static permittivity of 7.5 to 9.1 by axis. Of three sites it is on the one that is lowest at a charge of −1, by 0.16 and 0.17 eV in PBEsol. Its other charges were started only there, and on another site its levels may differ.", "VASP then ran HSE06 on two of the defect's structures and on the perfect cell, with the atoms held. Those are the states that were stable in r²SCAN or might become so, and the hybrid hasn't tested any other charge. The valence-band top is the perfect cell's highest level, moved by r²SCAN's step from its k-point to the true top, and the gap of 2.7 eV is HSE06's by our DFT code.", "As the Fermi level rises through the gap, the defect's charge goes from 0 to −1. (0/−1) lies 0.63 eV above the valence-band top and 2.04 eV below the conduction-band bottom. No positive state was found to be stable in the gap (but no starting structure put a second hole into the first one's distortion).", "Counting from the valence-band top, the study from r²SCAN's energies, in the same gap, has (0/−1) at 1.27 eV. That study's energy at a charge of 0 isn't plain r²SCAN's, whose self-interaction tends to spread a carrier. The trapped hole's energy is taken from its orbital, as calculated in the same structure without that carrier.", "At a charge of −1, its 4 nearest O (at first 2.38 to 2.46 Å away) move about 0.2 Å outwards, and its 2 nearest F (at first 2.78 Å away) move about 0.1 Å inwards. At a charge of 0, with one unpaired electron and 50% of the atoms' spin on one Ag, its 4 nearest O (at first 2.38 to 2.46 Å away) move about 0.25 Å outwards, and its 2 nearest F (at first 2.78 Å away) move about 0.25 Å inwards.", "At a charge of 0, HSE06 leaves a force of 0.7 eV/Å, net of any in the perfect cell, on an atom, so that state might gain up to some tenths of an eV by relaxing. At a charge of 0 a carrier has a wide orbital, which in so small a cell gains up to 0.09 eV too much by exchange with itself, so it may be bound that much less. With self-interaction taken out, the study in r²SCAN traps a hole 1.27 eV from the valence-band top, at a charge of 0. Methods can differ by half an eV or more on such a carrier, even on one structure.", "HSE06 often makes so wide a gap too narrow, by a few tenths of an eV or, in the widest, by over 2 eV, so levels may lie further from one edge or both than is given, and one just inside the true gap may be missed."]}, "run_times": {"this_property": ["Our DFT code, r²SCAN single point (28 atoms, 24 k-points): 15 s on 4 vCPUs (AMD EPYC).", "Our DFT code, HSE06 single point with band energies (28 atoms, 42 k-points, bands at 2 k-points): 7.6 min on 16 vCPUs (AMD EPYC).", "Our DFT code, r²SCAN single point with band energies (28 atoms, 54 k-points, bands at 4 k-points): 11 s on 16 vCPUs (AMD EPYC).", "Our DFT code, r²SCAN DFPT Γ-point phonons, permittivity and Born charges with their ground state (28 atoms, 72 k-points, further k-points of its own for the field's response): 6.0 min on 16 vCPUs (AMD EPYC).", "pydefect, finite-size charge corrections, 18 runs: 2 to 5 s each on 4 vCPUs (AMD EPYC), summing to 51 s.", "Its runs, timed or not, include those on the perfect crystal, and the semilocal search for the defect's structures."]}}